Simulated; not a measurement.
{"formula": "C11H14N2OS", "space_group": "P-1", "property": "electric field gradients and quadrupole couplings", "method": {"name": "r²SCAN+rVV10", "program": "dft", "known_error": "In our tests on 74 crystals, 83 quadrupole couplings of various elements lay typically 10% from the measured ones, and within 25% four times in five, though small ones can be far off."}, "notes": ["The gradients are for atoms at rest. Vzz is the tensor's principal value of largest size. A coupling is the size of eQVzz/h, for the isotope's tabulated quadrupole moment Q (Stone, IAEA, INDC(NDS)-0833, 2021). A site's number counts its element's sites in the structure's order.", "Our tests had no ²H, and no ¹⁴N in a molecule. Where water or a CH₃, NH₃ or NH₄ group turns, a measured coupling is an average, and can be far smaller.", "The remaining notes are on the crystal's structure and ground state.", "In a crystal of molecules, the gap in r²SCAN+rVV10 was typically 35 to 45% narrower than by G₀W₀ in our tests."], "caution": "Some of these results are doubtful; see the notes after them.", "values": {"sites": {"C1": {"Vzz_1e21_V_per_m2": 1.0, "asymmetry": 0.31}, "C2": {"Vzz_1e21_V_per_m2": 3.73, "asymmetry": 0.73}, "C3": {"Vzz_1e21_V_per_m2": 3.11, "asymmetry": 0.09}, "C4": {"Vzz_1e21_V_per_m2": 2.6, "asymmetry": 0.2}, "C5": {"Vzz_1e21_V_per_m2": 2.64, "asymmetry": 0.19}, "C6": {"Vzz_1e21_V_per_m2": 2.86, "asymmetry": 0.32}, "C7": {"Vzz_1e21_V_per_m2": 0.74, "asymmetry": 0.38}, "C8": {"Vzz_1e21_V_per_m2": 2.75, "asymmetry": 0.37}, "C9": {"Vzz_1e21_V_per_m2": -2.63, "asymmetry": 0.85}, "C10": {"Vzz_1e21_V_per_m2": 0.62, "asymmetry": 0.85}, "C11": {"Vzz_1e21_V_per_m2": 2.44, "asymmetry": 0.87}, "H1": {"Vzz_1e21_V_per_m2": 2.8, "asymmetry": 0.05, "isotope": "2H", "quadrupole_coupling_size_MHz": 0.194, "highest_NQR_line_MHz": 0.148}, "H2": {"Vzz_1e21_V_per_m2": 2.9, "asymmetry": 0.06, "isotope": "2H", "quadrupole_coupling_size_MHz": 0.2, "highest_NQR_line_MHz": 0.153}, "H3": {"Vzz_1e21_V_per_m2": 2.73, "asymmetry": 0.03, "isotope": "2H", "quadrupole_coupling_size_MHz": 0.189, "highest_NQR_line_MHz": 0.143}, "H4": {"Vzz_1e21_V_per_m2": 2.83, "asymmetry": 0.07, "isotope": "2H", "quadrupole_coupling_size_MHz": 0.196, "highest_NQR_line_MHz": 0.15}, "H5": {"Vzz_1e21_V_per_m2": 2.84, "asymmetry": 0.03, "isotope": "2H", "quadrupole_coupling_size_MHz": 0.196, "highest_NQR_line_MHz": 0.149}, "H6": {"Vzz_1e21_V_per_m2": 2.85, "asymmetry": 0.04, "isotope": "2H", "quadrupole_coupling_size_MHz": 0.197, "highest_NQR_line_MHz": 0.15}, "H7": {"Vzz_1e21_V_per_m2": 2.82, "asymmetry": 0.09, "isotope": "2H", "quadrupole_coupling_size_MHz": 0.195, "highest_NQR_line_MHz": 0.15}, "H8": {"Vzz_1e21_V_per_m2": 2.81, "asymmetry": 0.03, "isotope": "2H", "quadrupole_coupling_size_MHz": 0.194, "highest_NQR_line_MHz": 0.147}, "H9": {"Vzz_1e21_V_per_m2": 3.0, "asymmetry": 0.18, "isotope": "2H", "quadrupole_coupling_size_MHz": 0.207, "highest_NQR_line_MHz": 0.164}, "H10": {"Vzz_1e21_V_per_m2": 2.97, "asymmetry": 0.21, "isotope": "2H", "quadrupole_coupling_size_MHz": 0.205, "highest_NQR_line_MHz": 0.165}, "H11": {"Vzz_1e21_V_per_m2": 2.77, "asymmetry": 0.02, "isotope": "2H", "quadrupole_coupling_size_MHz": 0.191, "highest_NQR_line_MHz": 0.145}, "H12": {"Vzz_1e21_V_per_m2": 2.79, "asymmetry": 0.02, "isotope": "2H", "quadrupole_coupling_size_MHz": 0.193, "highest_NQR_line_MHz": 0.146}, "H13": {"Vzz_1e21_V_per_m2": 2.83, "asymmetry": 0.02, "isotope": "2H", "quadrupole_coupling_size_MHz": 0.196, "highest_NQR_line_MHz": 0.148}, "H14": {"Vzz_1e21_V_per_m2": 2.78, "asymmetry": 0.03, "isotope": "2H", "quadrupole_coupling_size_MHz": 0.192, "highest_NQR_line_MHz": 0.145}, "O": {"Vzz_1e21_V_per_m2": -15.5, "asymmetry": 0.07, "isotope": "17O", "quadrupole_coupling_size_MHz": 9.57, "highest_NQR_line_MHz": 2.87}, "N1": {"Vzz_1e21_V_per_m2": -6.53, "asymmetry": 0.5, "Vzz_axis": "at 89° to the line to its nearest atom, an H", "isotope": "14N", "quadrupole_coupling_size_MHz": 3.23, "highest_NQR_line_MHz": 2.82}, "N2": {"Vzz_1e21_V_per_m2": -6.84, "asymmetry": 0.48, "Vzz_axis": "at 86° to the line to its nearest atom, an H", "isotope": "14N", "quadrupole_coupling_size_MHz": 3.38, "highest_NQR_line_MHz": 2.94}, "S": {"Vzz_1e21_V_per_m2": 20.3, "asymmetry": 0.76, "isotope": "33S", "quadrupole_coupling_size_MHz": 34.0, "highest_NQR_line_MHz": 18.5}}}, "structure": {"cell": {"a": 7.677, "b": 7.864, "c": 9.81, "alpha": 86.91, "beta": 77.47, "gamma": 65.31}, "sites": [["C", "2i", -0.0256, 0.2501, 0.429], ["C", "2i", 0.1123, 0.0642, 0.3573], ["C", "2i", 0.1382, 0.7453, 0.0055], ["C", "2i", 0.1514, 0.5732, 0.0562], ["C", "2i", 0.2639, 0.7536, 0.8827], ["C", "2i", 0.2901, 0.4064, 0.9858], ["C", "2i", 0.3024, 0.2224, 0.0424], ["C", "2i", 0.4048, 0.5901, 0.8095], ["C", "2i", 0.4152, 0.4181, 0.8624], ["C", "2i", 0.4599, 0.3997, 0.3226], ["C", "2i", 0.4659, 0.8462, 0.3041], ["H", "2i", -0.0215, 0.7174, 0.4825], ["H", "2i", 0.0288, 0.8723, 0.0625], ["H", "2i", -0.037, 0.3593, 0.3528], ["H", "2i", 0.0488, 0.5683, 0.1501], ["H", "2i", 0.1712, 0.7481, 0.5378], ["H", "2i", 0.1722, 0.2431, 0.1231], ["H", "2i", 0.2518, 0.8874, 0.8401], ["H", "2i", 0.3112, 0.1279, 0.9612], ["H", "2i", 0.2929, 0.7914, 0.2038], ["H", "2i", 0.3324, 0.0671, 0.4456], ["H", "2i", 0.3095, 0.4459, 0.3079], ["H", "2i", 0.4323, 0.1531, 0.0873], ["H", "2i", 0.4532, 0.4896, 0.4064], ["H", "2i", 0.4913, 0.7436, 0.6425], ["O", "2i", 0.0591, 0.978, 0.2874], ["N", "2i", 0.304, 1.0002, 0.372], ["N", "2i", 0.436, 0.7492, 0.2114], ["S", "2i", 0.3137, 0.2029, 0.6609]], "relaxed_in": "r²SCAN+rVV10", "starting_structure": "a measured one from the Crystallography Open Database"}, "ground_state": {"method": "r²SCAN+rVV10", "program": "dft", "energy_above_hull_meV_per_atom": 134, "magnetic_order": "none"}, "notes_on_the_results": {"notes": ["By Löwdin's projections, N1's p orbital along the axis of Vzz holds 1.57 electrons, and the two across it 1.24 each on average; N2's p orbital along the axis of Vzz holds 1.56 electrons, and the two across it 1.24 each on average. These counts move charge from anions to cations, so they compare only between sites with like neighbours, and to about 0.03 electron. In our tests such counts followed large changes of a gradient, but not always those of about 10%.", "Where the asymmetry is near 1, Vzz's sign and axis say little.", "The remaining notes are on the crystal's structure and ground state.", "Its volume ends 10% smaller than in the measured structure from which it began. The calculation leaves out thermal and zero-point expansion."]}, "run_times": {"this_property": ["r²SCAN+rVV10 single point with electric field gradients (58 atoms, 80 k-points): 17 s on 16 vCPUs (AMD EPYC).", "r²SCAN+rVV10 single point (58 atoms, 80 k-points): 32 s on 16 vCPUs (AMD EPYC).", "Together these used 13 vCPU-minutes."]}}